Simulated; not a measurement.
{"formula": "NaPd4P2", "space_group": "Cmmm", "property": "relaxed structure and formation energy", "method": {"name": "r²SCAN", "program": "our DFT code", "known_error": "On compounds other than oxides and halides in our tests, it missed measured formation enthalpies by 0.06 eV per atom and volumes by 1.6% on average. Its competing phases and elements may have used any of our builds. Put on one zero, their energies agreed within 0.13 meV per atom in nine of ten, but about one magnetic run in fifty ended in another state."}, "notes": ["A learned potential took the relaxation's first steps, and DFT finished it. No distortion of lower symmetry was looked for, except any that an order of spins or orbitals brings, so the crystal may be unstable against one.", "The hull is built from a list of measured and predicted phases of these elements, in the same method. Most of those were relaxed by a learned potential and then loosely by DFT, which in a few left the potential's cell as it was.", "In our tests the cohesive energies of 22 transition metals missed by 0.4 eV per atom on average, and a compound carries its elements' errors in proportion.", "The states at the Fermi level are averaged over about 0.1 eV.", "A label such as Pd1 counts that element's sites, in the structure's order.", "The formation energy is relative to bcc Na, fcc Pd (ferromagnetic in r²SCAN, unlike the real metal; the moments lower that metal by about 10 meV per Pd atom) and black P (measured enthalpies usually start from red P or else from white P, which lies higher)."], "values": {"formation_energy_eV_per_atom": -0.55, "energy_above_hull_meV_per_atom": 0, "cohesive_energy_eV_per_atom": 4.01, "band_gap_eV": 0.0, "states_at_fermi_level_per_eV_per_atom": 0.34, "unenhanced_sommerfeld_coefficient_mJ_per_K2_per_mol_of_atoms": 0.8, "density_g_per_cm3": 7.72, "volume_Å3_per_atom": 15.69, "magnetic_order": "none", "dimensions_of_bonding": 3, "is_polar": false, "nearest_neighbours_Å": {"P–P": 2.23, "Pd–P": 2.33, "Na–Pd": 3.01}, "neighbours": {"Na": "8 Pd (4 at 3.01 and 4 at 3.04 Å) and 8 P at 3.13 Å", "Pd1": "2 P at 2.33 Å (125° apart), 8 Pd (2 at 2.88 and 6 at 2.92 Å) and 2 Na at 3.01 Å", "Pd2": "2 P at 2.35 Å (123° apart), 8 Pd (2 at 2.85, 2 at 2.88 and 4 at 2.92 Å) and 2 Na at 3.04 Å [1 more P at 3.09 Å]", "P": "1 P at 2.23 Å, 4 Pd (2 at 2.33 and 2 at 2.35 Å) and 4 Na at 3.13 Å"}, "lowest_mixture_of_other_formulas": [{"formula": "Na3Pd20P6", "space_group": "Fm-3m", "share_of_atoms": 0.592, "formation_energy_eV_per_atom": -0.53, "structure_is_from": "Alexandria"}, {"formula": "NaPd2P2", "space_group": "Fmmm", "share_of_atoms": 0.408, "formation_energy_eV_per_atom": -0.576, "structure_is_from": "Alexandria"}], "energy_above_that_mixture_meV_per_atom": -1}, "structure": {"cell": {"a": 4.133, "b": 12.882, "c": 4.125}, "sites": [["Na", "2a", 0, 0, 0], ["Pd", "4i", 0, 0.33, 0], ["Pd", "4j", 0, 0.1737, 0.5], ["P", "4j", 0, 0.4135, 0.5]], "relaxed_in": "r²SCAN", "before_relaxation": {"source": "a calculated one from the Open Quantum Materials Database", "space_group": "Cmmm", "cell": {"a": 4.175, "b": 12.955, "c": 4.166}, "sites": [["Na", "2a", 0, 0, 0], ["Pd", "4i", 0, 0.3299, 0], ["Pd", "4j", 0, 0.1731, 0.5], ["P", "4j", 0, 0.413, 0.5]]}}, "notes_on_the_results": {"notes": ["Through its 8 P, Na shares faces with 4 Na, and edges with 4 Na. That count leaves out Pd.", "An estimate puts this formula's other structure higher. It rests on a stored DFT result in ABINIT's r²SCAN, shifted by a fit to the scale of our DFT code's r²SCAN. Only the shift depends on a structure that a learned potential relaxed. The nearest is in space group P4_2/mnm, and is estimated to lie about 10 meV per atom higher.", "The relaxed crystal is itself among the listed phases, one from OQMD.", "No lower state came from starting with parallel spins."]}, "run_times": {"relaxation_and_ground_state": ["The learned potential PET-MAD, first guess at the structure, which DFT may not use (7 atoms): 32 s on 4 vCPUs (AMD EPYC).", "Our DFT code, r²SCAN single point, 5 runs (7 atoms): from 6 s (288 k-points, light settings) to 14 s (288 k-points, spin-polarised, light settings) on 4 vCPUs (Intel Xeon), summing to 56 s.", "Our DFT code, r²SCAN relaxation (7 atoms, 324 k-points, 5 steps): 23 s on 4 vCPUs (Intel Xeon).", "Our DFT code, r²SCAN single point with band energies (7 atoms, 400 k-points, bands at 318 k-points): 21 s on 16 vCPUs (Intel Xeon).", "Together these used 13 vCPU-minutes."]}}